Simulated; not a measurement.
{"material": "β-Al₀.₇₅Ga₁.₂₅O₃/β-Al₀.₇₅In₀.₂₅GaO₃ on β-Ga₂O₃(001)", "family": "junctions of β-Ga₂O₃'s alloys", "design": {"substrate": "beta-Ga2O3", "face": "001", "first": "beta-Al0.75Ga1.25O3", "second": "beta-Al0.75In0.25GaO3"}, "junction": "β-Al₀.₇₅Ga₁.₂₅O₃/β-Al₀.₇₅In₀.₂₅GaO₃ on β-Ga₂O₃(001)", "structure": "β-gallia", "substrate": "β-Ga₂O₃", "face": "(001)", "method": {"program": "dft", "version": "0.2.0 for most permittivities and relaxations of superlattices", "settings": "PAW at 520 eV. Each layer is relaxed in r²SCAN as a strained bulk crystal. Its band edges are those of a dielectric-dependent hybrid, which is PBE0 with its share of exact exchange set once to the inverse of the layer's electronic permittivity in r²SCAN. r²SCAN adds the shifts from a finer k-mesh and from spin–orbit coupling. The potentials at the atoms of an r²SCAN superlattice line up the two layers, whose middles are held while the interfaces relax, and the barriers are the mean of its two interfaces'."}, "check_against_measurements": {"summary": "The barrier for electrons was compared with 10 measured junctions of β-(Al,Ga)₂O₃ on β-Ga₂O₃ (Bhuiyan et al., 2020, 2021 and 2023; Wakabayashi et al., 2018), each a valence offset from photoemission plus measured gaps, with up to 52% Al, which was rounded to eighths. Its mean error was 0.07 eV in a value and 0.12 eV in a change between two junctions, but nine of the ten come from one laboratory and are uncertain by 0.15 to 0.2 eV, and four are on (100), which isn't offered here since its calculated value depends by up to 0.2 eV on where the alloy's cell is cut. The barrier for holes, on which the type of alignment rests, failed its check, and the face's effect, alloys with In or more Al, other substrates and the gaps are unchecked.", "properties": {"barrier for electrons": {"bar": "met", "least_change_taken_as_resolved": "0.2 eV"}}, "failed": {"barrier for holes": "an error in a change of 0.133 eV, against a bar of 0.06 and 0.125 for predicting no change"}}, "warnings": "An alloy is one small ordered cell, the interfaces are undoped, and the atoms don't vibrate. Whether a layer could be grown, or would relax its strain, separate or take another structure, is untested.", "definitions": "The barrier for electrons is the second layer's conduction edge less the first's, and that for holes is the first's valence edge less the second's. Of the four methods, the last is the result, and the only one that the check against measurements speaks of. The substrate only sets the lattice in the plane. Strain is positive under tension, against a lattice that in an alloy is interpolated linearly between calculated ones.", "barriers_from_the_first_layer_into_the_second_eV": {"r²SCAN": {"electrons": -0.177, "holes": 0.011}, "HSE06": {"electrons": -0.196, "holes": 0.005}, "dielectric-dependent hybrid": {"electrons": -0.207, "holes": -0.01}, "that hybrid with spin–orbit coupling": {"electrons": -0.207, "holes": -0.01}}, "calculated_alignment": "between straddling and staggered, as one barrier is under 0.1 eV", "layers": [{"material": "β-Al₀.₇₅Ga₁.₂₅O₃", "is_an_ordered_model_of_an_alloy": true, "strains_along_the_cell_vectors_in_the_plane_percent": [1.39, 1.6], "principal_strains_in_the_plane_percent": [1.39, 1.6], "strain_along_the_growth_percent": -0.91, "mean_bonds_A": {"Al–O": 1.951, "Ga–O": 2.001, "Ga–O in tetrahedra": 1.852}, "electronic_permittivity_r2scan": 3.47, "share_of_exact_exchange": 0.288, "orbitals_of_the_edges_r2scan": {"valence": {"O 2p": 0.985, "Ga 3d": 0.01}, "conduction": {"O 2s": 0.305, "O 2p": 0.051, "Al 3s": 0.136, "Ga 4s": 0.499, "Ga 4p": 0.007}}, "gap_eV": {"r²SCAN": 3.466, "HSE06": 4.593, "dielectric-dependent hybrid": 5.713, "that hybrid with spin–orbit coupling": 5.714}, "structure_before_relaxing_A": {"symbols": ["O", "O", "O", "O", "O", "O", "O", "O", "O", "O", "O", "O", "Al", "Al", "Al", "Ga", "Ga", "Ga", "Ga", "Ga"], "cell": [[12.254, 0.0, 0.0], [0.0, 3.039, 0.0], [-1.366191, 0.0, 5.520521]], "positions": [[1.871629, 0.0, 0.607257], [7.998629, 1.5195, 0.607257], [5.726873, 0.0, 1.418774], [11.853873, 1.5195, 1.418774], [9.537033, 0.0, 2.412468], [3.410033, 1.5195, 2.412468], [1.350777, 0.0, 3.108053], [7.477777, 1.5195, 3.108053], [5.160936, 0.0, 4.101747], [-0.966064, 1.5195, 4.101747], [9.01618, 0.0, 4.913264], [2.88918, 1.5195, 4.913264], [7.658656, 0.0, 1.733444], [1.531656, 1.5195, 1.733444], [3.229153, 0.0, 3.787077], [9.356153, 1.5195, 3.787077], [10.871071, 0.0, 1.131707], [4.744071, 1.5195, 1.131707], [0.016738, 0.0, 4.388814], [6.143738, 1.5195, 4.388814]]}, "structure_after_relaxing_A": {"symbols": ["O", "O", "O", "O", "O", "O", "O", "O", "O", "O", "O", "O", "Al", "Al", "Al", "Ga", "Ga", "Ga", "Ga", "Ga"], "cell": [[12.254, 0.0, 0.0], [0.0, 3.039, 0.0], [-1.423292, 0.0, 5.519195]], "positions": [[1.825313, -0.0, 0.659228], [7.900598, 1.5195, 0.622212], [5.755457, 0.0, 1.426624], [11.926111, 1.5195, 1.457805], [9.458773, -0.0, 2.363012], [3.350921, 1.5195, 2.402538], [1.378149, 0.0, 3.118482], [7.427922, 1.5195, 3.07997], [5.038963, -0.0, 4.065921], [-1.004961, 1.5195, 4.092087], [8.993868, 0.0, 4.934544], [2.890735, 1.5195, 4.872104], [7.610368, -0.0, 1.720552], [1.530767, 1.5195, 1.757327], [3.196679, 0.0, 3.770167], [9.319588, 1.5195, 3.781582], [10.911313, 0.0, 1.178466], [4.745164, 1.5195, 1.137482], [-0.000288, 0.0, 4.392898], [6.051638, 1.5195, 4.358943]]}}, {"material": "β-Al₀.₇₅In₀.₂₅GaO₃", "is_an_ordered_model_of_an_alloy": true, "strains_along_the_cell_vectors_in_the_plane_percent": [-0.11, 0.07], "principal_strains_in_the_plane_percent": [-0.11, 0.07], "strain_along_the_growth_percent": 0.21, "mean_bonds_A": {"In–O": 2.134, "Al–O": 1.952, "Ga–O in tetrahedra": 1.848}, "electronic_permittivity_r2scan": 3.5, "share_of_exact_exchange": 0.286, "orbitals_of_the_edges_r2scan": {"valence": {"O 2p": 0.982, "Ga 3d": 0.009}, "conduction": {"O 2s": 0.293, "O 2p": 0.071, "In 5s": 0.152, "Al 3s": 0.125, "Ga 4s": 0.345, "Ga 4p": 0.008}}, "gap_eV": {"r²SCAN": 3.299, "HSE06": 4.403, "dielectric-dependent hybrid": 5.495, "that hybrid with spin–orbit coupling": 5.496}, "structure_before_relaxing_A": {"symbols": ["O", "O", "O", "O", "O", "O", "O", "O", "O", "O", "O", "O", "In", "Al", "Al", "Al", "Ga", "Ga", "Ga", "Ga"], "cell": [[12.254, 0.0, 0.0], [0.0, 3.039, 0.0], [-1.343293, 0.0, 5.632885]], "positions": [[1.874148, 0.0, 0.619617], [8.001148, 1.5195, 0.619617], [5.732758, 0.0, 1.447651], [11.859758, 1.5195, 1.447651], [9.547039, 0.0, 2.461571], [3.420039, 1.5195, 2.461571], [1.363668, 0.0, 3.171314], [7.490668, 1.5195, 3.171314], [5.177949, 0.0, 4.185233], [-0.949051, 1.5195, 4.185233], [9.036559, 0.0, 5.013267], [2.909559, 1.5195, 5.013267], [7.665846, 0.0, 1.768726], [1.538846, 1.5195, 1.768726], [3.244861, 0.0, 3.864159], [9.371861, 1.5195, 3.864159], [10.875765, 0.0, 1.154741], [4.748765, 1.5195, 1.154741], [0.034942, 0.0, 4.478143], [6.161942, 1.5195, 4.478143]]}, "structure_after_relaxing_A": {"symbols": ["O", "O", "O", "O", "O", "O", "O", "O", "O", "O", "O", "O", "In", "Al", "Al", "Al", "Ga", "Ga", "Ga", "Ga"], "cell": [[12.254, 0.0, 0.0], [0.0, 3.039, 0.0], [-1.369982, 0.0, 5.64398]], "positions": [[1.860634, -0.0, 0.684577], [8.053417, 1.5195, 0.452719], [5.545358, 0.0, 1.35863], [11.956589, 1.5195, 1.500526], [9.674796, -0.0, 2.593518], [3.307702, 1.5195, 2.451292], [1.361342, 0.0, 3.170781], [7.562105, 1.5195, 3.339282], [5.035509, 0.0, 4.094743], [-0.94252, 1.5195, 4.248225], [9.186538, 0.0, 5.064156], [2.862041, 1.5195, 4.898845], [7.629882, -0.0, 1.793248], [1.511179, 1.5195, 1.809428], [3.173272, 0.0, 3.794444], [9.465097, 1.5195, 3.966608], [10.953146, -0.0, 1.218955], [4.554467, 1.5195, 1.057027], [0.052986, -0.0, 4.530886], [6.03664, 1.5195, 4.411907]]}}], "superlattice": {"thicknesses_A": {"β-Al₀.₇₅Ga₁.₂₅O₃": 13.8, "β-Al₀.₇₅In₀.₂₅GaO₃": 14.1}, "atoms_held": [1, 4, 7, 10, 13, 16, 19, 21, 23, 25, 26, 28, 31, 34, 37, 39, 41, 44, 46, 48, 51, 53, 54, 56, 58, 60, 63, 66, 69, 72, 75, 78, 80, 82, 85, 88, 91, 93, 95, 98], "structure_before_relaxing_A": {"symbols": ["O", "O", "O", "O", "O", "O", "O", "O", "O", "O", "O", "O", "O", "O", "O", "O", "O", "O", "O", "O", "O", "O", "O", "O", "O", "O", "O", "O", "O", "O", "Al", "Al", "Al", "Al", "Al", "Al", "Al", "Al", "Ga", "Ga", "Ga", "Ga", "Ga", "Ga", "Ga", "Ga", "Ga", "Ga", "Ga", "Ga", "O", "O", "O", "O", "O", "O", "O", "O", "O", "O", "O", "O", "O", "O", "O", "O", "O", "O", "O", "O", "O", "O", "O", "O", "O", "O", "O", "O", "O", "O", "In", "In", "Al", "Al", "Al", "Al", "Al", "Al", "Al", "Al", "Ga", "Ga", "Ga", "Ga", "Ga", "Ga", "Ga", "Ga", "Ga", "Ga"], "cell": [[12.254, 0.0, 0.0], [0.0, 3.039, 0.0], [5.270815, 0.0, 27.907938]], "positions": [[1.825313, 0.0, 0.659228], [12.656021, 0.0, 6.178423], [11.232729, 0.0, 11.697618], [7.900598, 1.5195, 0.622212], [6.477306, 1.5195, 6.141407], [5.054014, 1.5195, 11.660602], [5.755457, 0.0, 1.426624], [4.332165, 0.0, 6.945819], [2.908873, 0.0, 12.465014], [11.926111, 1.5195, 1.457805], [10.502819, 1.5195, 6.977], [9.079527, 1.5195, 12.496195], [9.458773, 0.0, 2.363012], [8.035481, 0.0, 7.882207], [6.612189, 0.0, 13.401402], [3.350921, 1.5195, 2.402538], [1.927629, 1.5195, 7.921733], [12.758337, 1.5195, 13.440928], [1.378149, 0.0, 3.118482], [12.208857, 0.0, 8.637677], [7.427922, 1.5195, 3.07997], [6.00463, 1.5195, 8.599165], [5.038963, 0.0, 4.065921], [3.615671, 0.0, 9.585116], [11.249039, 1.5195, 4.092087], [9.825747, 1.5195, 9.611282], [8.993868, 0.0, 4.934544], [7.570576, 0.0, 10.453739], [2.890735, 1.5195, 4.872104], [13.721443, 1.5195, 10.391299], [7.610368, 0.0, 1.720552], [6.187076, 0.0, 7.239747], [4.763784, 0.0, 12.758942], [1.530767, 1.5195, 1.757327], [12.361475, 1.5195, 7.276522], [10.938183, 1.5195, 12.795717], [3.196679, 0.0, 3.770167], [1.773387, 0.0, 9.289362], [9.319588, 1.5195, 3.781582], [7.896296, 1.5195, 9.300777], [10.911313, 0.0, 1.178466], [9.488021, 0.0, 6.697661], [8.064729, 0.0, 12.216856], [4.745164, 1.5195, 1.137482], [3.321872, 1.5195, 6.656677], [14.15258, 1.5195, 12.175872], [12.253712, 0.0, 4.392898], [10.83042, 0.0, 9.912093], [6.051638, 1.5195, 4.358943], [4.628346, 1.5195, 9.878138], [9.871413, 0.0, 17.304555], [8.501431, 0.0, 22.948535], [3.810196, 1.5195, 17.072697], [14.694214, 1.5195, 22.716677], [13.556137, 0.0, 17.978608], [12.186155, 0.0, 23.622588], [7.713368, 1.5195, 18.120504], [6.343386, 1.5195, 23.764484], [5.431575, 0.0, 19.213496], [16.315593, 0.0, 24.857476], [11.318481, 1.5195, 19.07127], [9.948499, 1.5195, 24.71525], [10.742103, 0.0, 14.146779], [9.372121, 0.0, 19.790759], [8.002139, 0.0, 25.434739], [4.688866, 1.5195, 14.31528], [15.572884, 1.5195, 19.95926], [14.202902, 1.5195, 25.60324], [14.41627, 0.0, 15.070741], [13.046288, 0.0, 20.714721], [11.676306, 0.0, 26.358701], [8.438241, 1.5195, 15.224223], [7.068259, 1.5195, 20.868203], [5.698277, 1.5195, 26.512183], [6.313299, 0.0, 16.040154], [4.943317, 0.0, 21.684134], [15.827335, 0.0, 27.328114], [12.242802, 1.5195, 15.874843], [10.87282, 1.5195, 21.518823], [9.502838, 1.5195, 27.162803], [15.640661, 0.0, 18.413226], [14.270679, 0.0, 24.057206], [9.521958, 1.5195, 18.429406], [8.151976, 1.5195, 24.073386], [12.554033, 0.0, 14.770442], [11.184051, 0.0, 20.414422], [9.814069, 0.0, 26.058402], [6.591858, 1.5195, 14.942606], [5.221876, 1.5195, 20.586586], [16.105894, 1.5195, 26.230566], [6.709925, 0.0, 17.838933], [5.339943, 0.0, 23.482913], [12.565246, 1.5195, 17.677005], [11.195264, 1.5195, 23.320985], [9.433747, 0.0, 15.506884], [8.063765, 0.0, 21.150864], [6.693783, 0.0, 26.794844], [3.163401, 1.5195, 15.387905], [14.047419, 1.5195, 21.031885], [12.677437, 1.5195, 26.675865]]}, "structure_after_relaxing_A": {"symbols": ["O", "O", "O", "O", "O", "O", "O", "O", "O", "O", "O", "O", "O", "O", "O", "O", "O", "O", "O", "O", "O", "O", "O", "O", "O", "O", "O", "O", "O", "O", "Al", "Al", "Al", "Al", "Al", "Al", "Al", "Al", "Ga", "Ga", "Ga", "Ga", "Ga", "Ga", "Ga", "Ga", "Ga", "Ga", "Ga", "Ga", "O", "O", "O", "O", "O", "O", "O", "O", "O", "O", "O", "O", "O", "O", "O", "O", "O", "O", "O", "O", "O", "O", "O", "O", "O", "O", "O", "O", "O", "O", "In", "In", "Al", "Al", "Al", "Al", "Al", "Al", "Al", "Al", "Ga", "Ga", "Ga", "Ga", "Ga", "Ga", "Ga", "Ga", "Ga", "Ga"], "cell": [[12.254, 0.0, 0.0], [0.0, 3.039, 0.0], [5.270815, 0.0, 27.907938]], "positions": [[1.824603, 0.0, 0.642388], [12.656021, 0.0, 6.178423], [11.218776, 0.0, 11.706616], [7.878895, 1.5195, 0.628059], [6.477306, 1.5195, 6.141407], [5.089926, 1.5195, 11.682904], [5.741069, 0.0, 1.394302], [4.332165, 0.0, 6.945819], [2.946332, 0.0, 12.501335], [11.923959, 1.5195, 1.469543], [10.502819, 1.5195, 6.977], [9.065012, 1.5195, 12.509904], [9.455605, 0.0, 2.350651], [8.035481, 0.0, 7.882207], [6.647602, 0.0, 13.498673], [3.34903, 1.5195, 2.389623], [1.927629, 1.5195, 7.921733], [12.759444, 1.5195, 13.436835], [1.378996, 0.0, 3.115217], [12.208857, 0.0, 8.637677], [7.422912, 1.5195, 3.077909], [6.00463, 1.5195, 8.599165], [5.040632, 0.0, 4.057204], [3.615671, 0.0, 9.585116], [11.247403, 1.5195, 4.097865], [9.825747, 1.5195, 9.611282], [8.993868, 0.0, 4.934544], [7.570289, 0.0, 10.466956], [2.890735, 1.5195, 4.872104], [13.735522, 1.5195, 10.403739], [7.597044, 0.0, 1.729702], [6.187076, 0.0, 7.239747], [4.824585, 0.0, 12.801472], [1.526531, 1.5195, 1.745393], [12.361475, 1.5195, 7.276522], [10.91682, 1.5195, 12.806625], [3.195057, 0.0, 3.764073], [1.773387, 0.0, 9.289362], [9.324821, 1.5195, 3.77648], [7.896296, 1.5195, 9.300777], [10.914864, 0.0, 1.158438], [9.488021, 0.0, 6.697661], [8.050118, 0.0, 12.243947], [4.724579, 1.5195, 1.102947], [3.321872, 1.5195, 6.656677], [14.176748, 1.5195, 12.187724], [12.253712, 0.0, 4.392898], [10.827548, 0.0, 9.918817], [6.051638, 1.5195, 4.358943], [4.635115, 1.5195, 9.895709], [9.850081, 0.0, 17.289503], [8.501431, 0.0, 22.948535], [3.83319, 1.5195, 17.060803], [14.694214, 1.5195, 22.716677], [13.556137, 0.0, 17.978608], [12.181399, 0.0, 23.612266], [7.713368, 1.5195, 18.120504], [6.350289, 1.5195, 23.774559], [5.431575, 0.0, 19.213496], [16.299996, 0.0, 24.834921], [11.318481, 1.5195, 19.07127], [9.962353, 1.5195, 24.731402], [10.761287, 0.0, 14.167423], [9.372121, 0.0, 19.790759], [8.027466, 0.0, 25.454419], [4.673398, 1.5195, 14.16907], [15.572884, 1.5195, 19.95926], [14.191954, 1.5195, 25.627537], [14.437344, 0.0, 15.114222], [13.046288, 0.0, 20.714721], [11.724479, 0.0, 26.374552], [8.386805, 1.5195, 15.179504], [7.068259, 1.5195, 20.868203], [5.675804, 1.5195, 26.483018], [6.27091, 0.0, 16.013268], [4.943317, 0.0, 21.684134], [15.791139, 0.0, 27.282628], [12.248955, 1.5195, 15.883443], [10.87282, 1.5195, 21.518823], [9.584179, 1.5195, 27.21293], [15.640661, 0.0, 18.413226], [14.246534, 0.0, 24.063592], [9.521958, 1.5195, 18.429406], [8.167757, 1.5195, 24.081849], [12.585381, 0.0, 14.797282], [11.184051, 0.0, 20.414422], [9.855581, 0.0, 26.091859], [6.511284, 1.5195, 14.897694], [5.221876, 1.5195, 20.586586], [16.08809, 1.5195, 26.191759], [6.700835, 0.0, 17.820563], [5.339943, 0.0, 23.482913], [12.572239, 1.5195, 17.680414], [11.195264, 1.5195, 23.320985], [9.401616, 0.0, 15.492365], [8.063765, 0.0, 21.150864], [6.675801, 0.0, 26.759804], [3.216533, 1.5195, 15.351747], [14.047419, 1.5195, 21.031885], [12.703336, 1.5195, 26.769365]]}}, "run_times": ["r²SCAN relaxation of a strained layer in the DFT code, 2 runs (20 atoms): 32 to 44 s each on 16 vCPUs (AMD EPYC).", "r²SCAN bands and permittivity of a strained layer in the DFT code, 2 runs (20 atoms): 68 to 79 s each on 16 vCPUs (AMD EPYC).", "r²SCAN, HSE06, dielectric-dependent hybrid and spin–orbit levels of a strained layer in the DFT code, 2 runs (20 atoms): 65 to 87 s each on 16 vCPUs (AMD EPYC).", "r²SCAN relaxation of the superlattice (100 atoms): 58 s on 16 vCPUs (AMD EPYC)."]}